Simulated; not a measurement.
{"formula": "ZnNiPtO4", "space_group": "Imma", "property": "magnetic ground state among collinear orders", "method": {"name": "r²SCAN+U (U = 2.4 eV on Ni)", "program": "dft", "known_error": "On oxides and halides with a U in our tests, it told rightly whether a magnet has a net moment or is an antiferromagnet in 158 of 184, missed measured ordered moments by 0.3 μB on average, and gave an order to 10 of 11 that really have none. Its competing phases and elements may have used one too. Put on one zero, their energies agreed within 0.13 meV per atom in nine of ten, but about one magnetic run in fifty ended in another state."}, "notes": ["The moments are spins alone, and a site's is that within a sphere whose radius is about 0.4 of its atom's shortest bond.", "A label such as O1 counts that element's sites, in the structure's order.", "The values with spin–orbit coupling rest on a further run, with no atom moved and the spins started along c. All the others leave it out.", "In our tests on oxides of divalent Mn or Ni, the gap in r²SCAN with a U was mostly too narrow, by up to 1.8 eV."], "caution": "Some of these results are doubtful; see the notes after them.", "values": {"magnetic_order": "antiferromagnetic", "kind_of_order_is_decided_in_this_method": true, "net_moment_μB_per_formula_unit": 0.0, "site_moments_μB": {"Ni": [1.69, -1.69], "O1": [0.08, -0.08], "O2": [0.04, -0.04]}, "with_spin_orbit": {"sizes_of_spin_moments_μB": {"Ni": 1.68}}, "without_it_on_the_same_k_points": {"sizes_of_spin_moments_μB": {"Ni": 1.69}}, "list_of_orders": [{"order": "the ground state's order (spins opposed in none of the Ni–Ni pairs at 2.93 Å, all at 5.26 Å and none at 6.12 Å)", "energy_meV_per_magnetic_atom": -4.0}, {"order": "spins opposed in none of the Ni–Ni pairs at 2.93 Å, half at 5.26 Å and all at 6.12 Å", "energy_meV_per_magnetic_atom": -3.4}, {"order": "spins opposed in half of the Ni–Ni pairs at 2.93 Å, half at 5.26 Å and all at 6.12 Å", "energy_meV_per_magnetic_atom": -2.7}, {"order": "spins opposed in half of the Ni–Ni pairs at 2.93 Å, half at 5.26 Å and none at 6.12 Å", "energy_meV_per_magnetic_atom": -1.3}, {"order": "parallel spins", "energy_meV_per_magnetic_atom": 0}, {"order": "spins opposed in all of the Ni–Ni pairs at 2.93 Å, none at 5.26 Å and none at 6.12 Å", "energy_meV_per_magnetic_atom": 1.4}]}, "structure": {"cell": {"a": 5.863, "b": 6.121, "c": 8.557}, "sites": [["Zn", "4e", 0, 0.25, 0.6457], ["Ni", "4c", 0.25, 0.25, 0.25], ["Pt", "4a", 0, 0, 0], ["O", "8h", 0, 0.0196, 0.2359], ["O", "8i", 0.2276, 0.25, 0.0036]], "relaxed_in": "r²SCAN+U (U = 2.4 eV on Ni)", "starting_structure": "a calculated one from the Alexandria database"}, "ground_state": {"method": "r²SCAN+U", "program": "dft", "energy_above_hull_meV_per_atom": 0}, "notes_on_the_results": {"notes": ["By their coarse meshes of k-points, the list's energies can be several meV off.", "Spins are parallel out to 2.93 Å, and opposed in all of the Ni–Ni pairs at 5.26 Å and in none at 5.86 Å. The spins form alternating (001) layers, 4.3 Å apart.", "This is the lowest state found from nine collinear starts. The list's distances and energies, per Ni, are from rougher runs with fewer k-points, on the structure relaxed from parallel spins. With the full k-points, and relaxed only where that promised a gain, this state lies 4.0 meV per Ni below parallel spins. Relaxing this order promised next to no gain, so its structure is the one to which the parallel start relaxed. The list leaves out further states, from +2.2 up."]}}